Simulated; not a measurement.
{"subject": "Diffusion of one Mo adatom on Cu(100) with a quarter monolayer of O", "series": ["Adatoms on Cu(100) with a quarter monolayer of O, in which the adatom changes", "Mo adatoms on Cu(100), with a quarter monolayer of an adsorbate, in which the adsorbate changes"], "substrate": "The cell has Cu₈₀O₄ and one adatom, in 10.07 × 10.07 Å at 90°, and is 23.8 Å high. It was cut from the fcc crystal (a = 3.561 Å in r²SCAN+rVV10), with close-packed rows along x, and its lowest 32 atoms are held. The added element's arrangement is a chosen model, p(2×2) and begun in the fourfold hollows, and wasn't compared with others, such as mixed, clustered or misfitted ones. The clean slab was relaxed in each semilocal method, also from one random shake, which found nothing lower by over 0.02 eV. No other reconstruction was tried, whatever the real face does.", "method": {"r²SCAN+rVV10": "Plane-wave PAW in the DFT code, with a cutoff of 570 eV (the middle of a smooth one), 3 × 3 k-points centred on Γ, Gaussian smearing of 0.15 eV extrapolated to zero, and a dipole correction. Spin is collinear, with a free moment. Each site and saddle is converged to 0.03 eV/Å on DFT's own forces, and each saddle's DFT curvature along its path is negative or nearly zero, unless a doubt says otherwise. Forces had an SCF tolerance of 1e-6 eV an atom, which is looser than the default. Each energy had the default, and the program's search for lower electronic states.", "PBEsol": "Converged in the same way at its own lattice constant (+0.1%), with a cutoff of 510 eV. Its points began at r²SCAN+rVV10's, and it had no search of its own for other sites or paths.", "RPBE": "Converged in the same way at its own lattice constant (+3.2%), with a cutoff of 510 eV. Its points began at r²SCAN+rVV10's, and it had no search of its own for other sites or paths.", "search": "The learned potential PET-MAD-S v1.6.0, corrected to this case's 12 r²SCAN+rVV10 points, proposed the structures. From 9 unlike places it found 1 site and traced 1 path between sites. Exchange with the surface's atoms isn't covered. Every energy here is DFT's, but which sites a saddle joins, and the stability of each point in other directions, rest on that corrected potential.", "left_out": "The energies have no zero-point or thermal part, and no spin–orbit coupling. The cell is neutral, and the surface has no defects but those named."}, "known_errors": ["No measurement on a strained, capped, alloyed or partly covered metal was compared. Against 87 measured barriers on flat faces, mostly of metals, r²SCAN+rVV10's median error is 26% (0.08 eV), more often too high than too low, which misses our mark of 20%. Between cases that share an adatom or a substrate and differ by over 0.1 eV, it has the right order in 169 of 186 pairs, with a mean error of 47% of the mean difference. The measurements have errors too, and those of different laboratories sometimes differ severalfold. On the 67 that all three have, the median errors are 25% in r²SCAN+rVV10, 26% in PBEsol and 19% in RPBE.", "Against 26 measured adsorption energies of metal atoms, nearly all on metals, r²SCAN+rVV10's median error is 26% (0.53 eV; always guessing the measured median gives 15%), and it binds too strongly in 21. That misses our mark of 10%.", "A harder search from other starts, begun on another potential, was made for 24 random cases of this sort. It changed none of 31 barriers by over 0.03 eV, and 2 more had a value in only one of the searches. Rearranged structures are only met by chance, and it met one over 0.1 eV below the usual search's lowest in 1 of those cases. In one its lowest site was 1.6 eV (20%) higher.", "In 15 random cases on flat metals, two more layers with a finer k-mesh and more vacuum changed barriers by a mean of 0.01 eV (2% of their mean size) and at most 0.03 eV, and adsorption energies by a mean of 0.04 eV (1% or less of their mean size) and at most 0.14 eV. In 1 case the larger cell gave no barrier. In one more the two cells' lowest sites were unlike structures, 2.8 eV apart.", "In 11 random cases on flat metals, a wider cell changed barriers by a mean of 0.01 eV (3% of their mean size) and at most 0.07 eV, and adsorption energies by a mean of 0.04 eV (1% of their mean size) and at most 0.11 eV. In one more the two cells' lowest sites were unlike structures, 1.1 eV apart."], "meanings": "An adsorption energy is from the clean slab and the free atom, and is negative where the atom binds. A barrier for hopping is the highest saddle on the lowest route that was found from the adatom's lowest site to a copy of it, less that site's energy. A structure counts as rearranged, and not as a site, if an atom of the slab has left its place, or if the adatom lies over 2 Å below where it would touch the slab from above (by covalent radii). The capping O isn't counted in that height, so a site may lie between the caps or under them. At a site the O may have moved to the next hollow, but not off the slab.", "doubts": ["Some of these results are doubtful; see the notes after them."], "energies_eV": {"adsorption energy": {"r²SCAN+rVV10": -2.271, "PBEsol": -2.6, "RPBE": -1.796}, "adsorption energy in the rearranged structure": {"r²SCAN+rVV10": -5.402}}, "not_found": ["r²SCAN+rVV10 has no barrier for hopping in the easiest direction, as the paths that were tried lead down into a rearranged structure."], "agreement_between_methods": ["The adsorption energy spans 0.804 eV among these 3 methods, or 36% of their mean size.", "They agree on the sign of each energy that more than one of them gives."], "sites_and_saddles_in_r²SCAN+rVV10": {"lowest site": {"place": "a fourfold hollow", "nearest_neighbours_A": "4 Cu at 2.65", "height_over_the_clean_slab's_outermost_atom_A": 1.17, "most_displaced_atom_of_the_slab": "O, by 0.05 Å", "adatom's_Bader_charge_e": 0.46, "adatom's_Hirshfeld_moment_muB": 4.33, "cell's_moment_muB": 4.89, "change_in_the_work_function_eV": -0.88, "atoms_around_the_adatom_A": "Mo 0.00 0.00 0.00; Cu 1.26 1.26 -1.96; Cu -1.26 1.26 -1.96; Cu 1.26 -1.26 -1.96; Cu -1.26 -1.26 -1.96; Cu 0.00 0.00 -3.66; O -2.55 2.55 -1.15; O 2.55 2.55 -1.15; O 2.55 -2.55 -1.15; O -2.55 -2.55 -1.15"}, "rearranged structure": {"energy_over_the_lowest_site_eV": -3.131, "nearest_neighbours_A": "1 O at 1.68, 1 O at 1.83, 2 Cu at 2.48", "height_over_the_clean_slab's_outermost_atom_A": 1.05, "most_displaced_atom_of_the_slab": "O, by 2.83 Å, with its neighbours 1 Mo at 1.68 Å", "adatom's_Bader_charge_e": 1.62, "adatom's_Hirshfeld_moment_muB": 0.91, "cell's_moment_muB": 1.13, "change_in_the_work_function_eV": 0.39, "atoms_around_the_adatom_A": "Mo 0.00 0.00 0.00; O -0.80 0.00 1.48; O 1.81 0.00 -0.24; Cu -0.89 -1.31 -1.91; Cu -0.89 1.32 -1.91; Cu 1.74 -1.32 -1.77; Cu 1.74 1.32 -1.77; Cu 0.46 0.00 -3.59; Cu -3.34 -1.24 -1.90; Cu -3.34 1.25 -1.90; Cu -2.07 0.00 -3.64"}}, "clean_surface": {"work_function_eV": {"r²SCAN+rVV10": 5.12, "PBEsol": 5.13, "RPBE": 4.9}, "top_layer's_d_band_centre_from_the_Fermi_level_eV": {"r²SCAN+rVV10": {"Cu": -2.58}}}, "free_atom": {"moment_muB": {"r²SCAN+rVV10": 6.0, "PBEsol": 6.0, "RPBE": 6.0}}, "notes_on_the_results": {"doubts": ["The search met a structure in which the atom has gone beneath the surface, or displaced or reacted with its atoms, and which is 3.13 eV lower in r²SCAN+rVV10. So any barriers are those of a metastable adatom, and the barrier to that structure, which wasn't calculated, may be lower."]}, "run_times": ["r²SCAN+rVV10 relaxation of a bulk metal in the DFT code (1 atoms): 8 s on 8 vCPUs (AMD EPYC).", "r²SCAN+rVV10 relaxation of a clean slab (84 atoms): 575 s on 16 vCPUs (AMD EPYC).", "search for sites and paths on the learned potential PET-MAD-S v1.6.0 (85 atoms): 359 s on 8 vCPUs (Intel Xeon).", "r²SCAN+rVV10 single points that steer the search in the DFT code, 3 runs (85 atoms): 213 to 439 s each on 16 vCPUs (AMD EPYC).", "search for sites and paths on the learned potential PET-MAD-S v1.6.0, corrected to the DFT points so far, 2 runs (85 atoms): 844 to 905 s each on 8 vCPUs (AMD EPYC).", "r²SCAN+rVV10 points that settle a minimum, and its search for lower states, in the DFT code, 2 runs (85 atoms): 869 to 1,287 s each on 16 vCPUs (AMD EPYC).", "r²SCAN+rVV10 single point of a clean slab, with the search for lower states, in the DFT code (84 atoms): 527 s on 16 vCPUs (AMD EPYC).", "r²SCAN+rVV10 states of a free atom in the DFT code (1 atoms): 34 s on 8 vCPUs (AMD EPYC).", "PBEsol relaxation of a bulk metal in the DFT code (1 atoms): 7 s on 8 vCPUs (AMD EPYC).", "PBEsol relaxation of a clean slab, 2 runs (84 atoms): 32 to 338 s each on 16 vCPUs (AMD EPYC).", "PBEsol single point of a clean slab, with the search for lower states, in the DFT code (84 atoms): 331 s on 16 vCPUs (AMD EPYC).", "PBEsol states of a free atom in the DFT code (1 atoms): 13 s on 8 vCPUs (AMD EPYC).", "PBEsol points that settle a minimum, and its search for lower states, in the DFT code (85 atoms): 814 s on 16 vCPUs (Intel Xeon).", "RPBE relaxation of a bulk metal in the DFT code (1 atoms): 6 s on 8 vCPUs (AMD EPYC).", "RPBE relaxation of a clean slab, 2 runs (84 atoms): 24 to 418 s each on 16 vCPUs (AMD EPYC).", "RPBE single point of a clean slab, with the search for lower states, in the DFT code (84 atoms): 414 s on 16 vCPUs (AMD EPYC).", "RPBE states of a free atom in the DFT code (1 atoms): 12 s on 8 vCPUs (AMD EPYC).", "RPBE points that settle a minimum, and its search for lower states, in the DFT code (85 atoms): 1,023 s on 16 vCPUs (Intel Xeon)."]}